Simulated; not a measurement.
{"material": "bilayer YGaI", "family": "bilayers of layered halides, oxides and other crystals", "design": {"layer": "YGaI"}, "joint": "bilayer YGaI", "method": "Two layers in vacuum, at 0 K, with their atoms and lattice relaxed in r²SCAN+rVV10 (PAW, 500 eV, and 700 eV for the lattice). They are also pressed up to 1.2 Å closer and relaxed again, and the lower minimum is kept. Stiffnesses are those between the layers' centres of mass, with each plane of atoms free to move as a whole, and that for shear is the mean of two directions. The parted layers keep the joint's lattice. Where a crystal has two unlike gaps that alternate, only one is calculated. Band gaps are found on a k-mesh, where any spin–orbit shift is r²SCAN's, and any shift to HSE06 is interpolated from a mesh that may be coarser. Energies and forces have no spin–orbit coupling or dipole correction. No other stacking, magnetic order or charge-density wave is sought.", "check_against_measurements": {"summary": "The gap was compared with those of 43 bulk crystals (Crystallography Open Database), 36 of them with halogens outermost. On the 40 that gave a value it was 0.02 Å too wide on average, and 0.11 Å off in a change between two of them, against 1.0 Å for predicting none. Only three had gaps under 2 Å, which came out about 0.16 Å too narrow, and without them the error is 0.09 Å against 0.46. All but one had at most 8 atoms in a layer's cell, as only half of the list does. The comparison leaves out hydroxides, which are unchecked, and five layers with pnictogens outermost that had been compared earlier, one of which was 1.1 Å wider than its bulk crystal. The stiffnesses were compared with 13 crystals' each, nearly all from a bulk crystal's elastic constants or vibrations, which needn't be a bilayer's. A change in the shear stiffness was off by a factor of 2.3, against 2.7 for predicting none, and one in the normal stiffness by a factor of 2.6, which is no better than predicting none. Without that same pnictogen the factors are 1.5 and 1.9. The work of separation is unchecked.", "properties": {"gap between the layers": {"bar": "met", "least_change_taken_as_resolved": "0.35 Å"}}, "failed": {"normal stiffness": "an error in a change of 0.96 in the logarithm, against a bar of 0.25 and 0.88 for predicting no change"}}, "caution": "Some of these results are doubtful; see the notes after them.", "start": "The layers began as they lie in a library's structure of the crystal, in space group 164, which a learned potential had relaxed. Their gap began at 4.08 Å. Once relaxed, they were pressed 1.2 Å closer and relaxed again, which led to the same energy, within 0.002 J/m².", "spins": "The calculation has no spin polarisation, since parallel spins didn't lower the energy of one layer, as it began, by over 5 meV a cell.", "k_mesh": [15, 15], "values": {"normal_stiffness_GPa_per_nm": 35.4, "breathing_mode_per_cm": 17.7, "breathing_mode_share_of_rigid_motion": 0.99, "shear_stiffness_GPa_per_nm": 9.8, "shear_modes_per_cm": [9.3, 9.3], "gap_between_outermost_nuclei_angstrom": 3.443, "nearest_atoms": "I–I", "nearest_distance_angstrom": 4.2, "work_of_separation_J_per_m2": 0.237, "rigid_pull_angstrom_and_J_per_m2": [[-0.362, 0.0386], [-0.182, 0.0082], [-0.002, 0.0], [0.178, 0.0055], [0.358, 0.0188], [0.538, 0.0359], [0.718, 0.0545], [0.898, 0.0727], [1.078, 0.0899]], "one_layer_as_it_lies_in_the_joint": {"method": "HSE06 plus r²SCAN's spin–orbit shift", "band_gap_eV": 0}, "bilayer": {"method": "HSE06 plus r²SCAN's spin–orbit shift", "band_gap_eV": 0}}, "structure_before_relaxing": {"lattice_angstrom": [[4.1799, 0.0, 0.0], [-2.09, 3.6199, 0.0], [0.0, 0.0, 34.56]], "symbols": ["Y", "I", "Ga", "Ga", "Y", "I", "Y", "I", "Ga", "Ga", "Y", "I"], "positions_angstrom": [[0.0, 0.0, 9.205], [2.09, 1.207, 7.201], [0.0, 2.413, 10.882], [2.09, 1.207, 11.558], [0.0, 0.0, 13.235], [0.0, 2.413, 15.239], [0.0, 0.0, 21.325], [2.09, 1.207, 19.321], [0.0, 2.413, 23.002], [2.09, 1.207, 23.678], [0.0, 0.0, 25.355], [0.0, 2.413, 27.359]], "layer": [0, 0, 0, 0, 0, 0, 1, 1, 1, 1, 1, 1]}, "structure": {"lattice_angstrom": [[4.158, 0.0, 0.0], [-2.079, 3.6009, 0.0], [0.0, 0.0, 34.56]], "symbols": ["Y", "I", "Ga", "Ga", "Y", "I", "Y", "I", "Ga", "Ga", "Y", "I"], "positions_angstrom": [[0.0, 0.0, 9.532], [2.079, 1.2, 7.527], [0.0, 2.401, 11.214], [2.079, 1.2, 11.876], [0.0, 0.0, 13.558], [0.0, 2.401, 15.559], [0.0, 0.0, 21.004], [2.079, 1.2, 19.003], [0.0, 2.401, 22.686], [2.079, 1.2, 23.348], [0.0, 0.0, 25.03], [0.0, 2.401, 27.035]], "layer": [0, 0, 0, 0, 0, 0, 1, 1, 1, 1, 1, 1]}, "notes_on_the_results": {"warnings": ["The lack of a band gap may be false. Many crystals with a partly filled d shell owe theirs to opposed spins, ordered orbitals or a distortion, and none of those was sought."]}, "run_times": ["r²SCAN+rVV10 single points (6 atoms): 22 s on 4 vCPUs (AMD EPYC).", "r²SCAN+rVV10 single points (6 atoms): 10 s on 16 vCPUs (AMD EPYC).", "r²SCAN+rVV10 relaxation of the lattice in the DFT code, 2 runs (12 atoms): 62 to 114 s each on 16 vCPUs (AMD EPYC).", "r²SCAN+rVV10 relaxation (12 atoms): 8 s on 16 vCPUs (AMD EPYC).", "r²SCAN+rVV10 relaxation, 2 runs (6 atoms): 63 to 68 s each on 4 vCPUs (AMD EPYC).", "r²SCAN+rVV10 single points, 7 runs (12 atoms): 46 to 570 s each on 16 vCPUs (AMD EPYC).", "r²SCAN+rVV10 band edges, 4 runs (6 to 12 atoms): 6 to 16 s each on 16 vCPUs (AMD EPYC).", "r²SCAN spin–orbit band edges, 2 runs (6 to 12 atoms): 32 to 104 s each on 16 vCPUs (AMD EPYC).", "HSE06 band edges, 2 runs (6 to 12 atoms): 40 to 115 s each on 16 vCPUs (AMD EPYC)."]}